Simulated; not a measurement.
{"formula": "ScHfRh2", "space_group": "Fm-3m", "property": "optical response and colour of a metal", "method": {"name": "r²SCAN", "program": "dft", "known_error": "In our tests on 21 metals, its reflectance near 633 nm missed the measured one by 4 percentage points in the median, but by 19 to 28 in copper, TiN and AuAl₂, and in an earlier test by 38 in VN."}, "notes": ["The spectrum is that of independent particles, without local fields or spin–orbit coupling. The free electrons' damping isn't calculated, but taken as 0.1 eV. The transitions between bands are smeared by 0.1 eV, and their lifetimes, which would smooth peaks and dips, are left out.", "A reflectance is a flat surface's at normal incidence, and the colour is that of its mirror reflection in daylight. They and ε are means over polarisations. The film is free-standing and has that mean ε, and the sunlight is AM1.5G. The sphere is far smaller than the wavelength, and a value for a range is a mean over photon energy. The dip is the lowest clear local minimum from 390 to 750 nm, and its place is only rough.", "The lowest plasmon is taken as the first energy at which ε₁ rises through zero with an ε₂ under 2, or under 5 if that zero is sharp. The strongest peak of energy loss can lie far higher. Over 8 eV ε₁ often grazes zero, so the plasmon can be many eV wide, and another zero could have counted. Its energy hasn't been tested against measurement."], "structure": {"cell": {"a": 6.468}, "sites": [["Sc", "4a", 0, 0, 0], ["Hf", "4b", 0.5, 0.5, 0.5], ["Rh", "8c", 0.25, 0.25, 0.25]], "relaxed_in": "r²SCAN", "starting_structure": "a calculated one from the Materials Project"}, "values": {"unscreened_plasma_energy_of_free_electrons_eV": 5.92, "lowest_plasmon_eV": 12.16, "interband_onset_eV": null, "reflectance_percent": {"450 nm": 31, "550 nm": 35, "633 nm": 46, "650 nm": 48}, "permittivity_at_633_nm": {"ε1": -2.0, "ε2": 9.1}, "dip_in_reflectance": {"wavelength_nm": 430, "reflectance_percent": 31}, "interband_ε2": {"0.5 eV": 60, "0.75 eV": 22, "1 eV": 9.9, "1.25 eV": 8.9, "1.5 eV": 11, "2 eV": 8.4, "3 eV": 7.4, "5 eV": 14}, "plasmonic_quality_−ε1/ε2_at_633_nm": 0.22, "colour_CIELAB": {"L*": 67, "a*": 7, "b*": 7, "C*": 10}, "sunlight_absorbed_by_an_opaque_piece_percent": 43, "daylight_through_a_10_nm_film_percent": 47, "absorption_of_a_small_sphere_in_water_um2_per_um3": {"400 to 700 nm": 20, "700 to 1350 nm": 8.7}, "mean_interband_ε2_from_800_to_2500_nm": 18}, "ground_state": {"method": "r²SCAN", "program": "dft", "energy_above_hull_meV_per_atom": 22, "magnetic_order": "none"}, "notes_on_the_results": {"notes": ["The mean ε₁ first rises through zero at 2.12 eV, but with an ε₂ of 8.2 that is too damped to count as a plasmon. The lowest zero that is sharp, or has little loss, is the plasmon at 12.16 eV.", "Up to 8 eV, the mean ε₂ of the transitions between bands has a local peak of 24 at 4.3 eV. It is already over 1 at 0.3 eV, the lowest energy that is looked at, so no onset is given. A clear window, in which it stays under 1 just above the plasmon, is looked for only where the plasmon lies under 5 eV.", "Between 0.5 and 5 eV, a small sphere of it in water absorbs with its most prominent peak at 2.07 eV, where its cross-section for each volume is 24 μm² per μm³ and ε is −0.57 + 8.4i. By 5 eV that cross-section has risen further, to 39. The sphere's plasmon needs ε₁ near −3.5 and a small ε₂."]}, "run_times": {"this_property": ["r²SCAN single point with independent-particle optics (4 atoms, 1,024 k-points, 41 empty bands, k·p interpolation between the k-points): 2.3 min on 4 vCPUs (AMD EPYC)."]}}